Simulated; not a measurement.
{"property": "binding energies and charge levels of a defect pair", "host": "wurtzite GaN", "formula": "GaN", "space_group": "P6_3mc", "defect": "B on a site of Ga next to F on a site of N", "symbol": "B_Ga–F_N", "method": "The defects' values and the gaps are calculated by DFT, and not measured. The main ones are the hybrid HSE06's, with r²SCAN's beside them where those were obtained. The program is the DFT code, a plane-wave PAW code, at 420 eV, with one mean-value k-point in each supercell. In every functional the cell is held at r²SCAN's lattice, and the host's sites and the distances between them are r²SCAN's. At each charge r²SCAN relaxed many starts in the small cell (sites, bonds made or broken, spins and random moves), and the best of those in the main cell. HSE06 then relaxed the best few at the charges that might be stable, with further starts where a carrier might settle on one atom. Charged cells have Kumagai and Oba's correction (Phys. Rev. B 89, 195205), by our own code, with the static permittivity. Band edges are the perfect crystal's in the same functional, a hybrid's from a coarse mesh plus r²SCAN's change to a fine one, and they aren't shifted to the measured gap. As a check of the size, r²SCAN's lowest structures were relaxed again in the large cell. There is no spin–orbit coupling, dispersion term or vibrational energy. Each run's spin is collinear and fixed. Open shells with no net spin were tried only on dangling bonds in a covalent crystal, or where some moments had turned over by themselves. Holes on separate anions were mostly tried only with parallel spins, so their net spin is undecided.", "known_error": "Against 60 measured levels of pairs, most of them in Si and none a deep one in an oxide, this method's HSE06 missed by 0.09 eV on average and by at most 0.42, so close levels or spins may be in the wrong order, and 14 of the 60 came out metastable or at or beyond a band's edge. Against 18 measured binding energies HSE06 missed by 0.21 eV on average and by at most 0.74, nearly always binding too strongly. Other functionals' values weren't checked against measurements. Levels in wide-gap oxides and nitrides are probably less sure, since they move with the share of exact exchange. The large cell moved about 95% of r²SCAN's levels and bindings by 0.09 eV or less, though it tends to move a layered host's further. Searching 61 defects again, with three times the random moves, found a lower state in HSE06 for 5 of them, by 0.2 to 0.5 eV, and at 7 of 183 stable charges.", "definitions": "The two parts are nearest neighbours of their kinds of site, and an interstitial lies beside its partner or on an atom beside it. A binding energy is the separate parts' energy less the pair's, so it's positive where they attract. At a fixed charge the parts share it in the cheapest way that their counted states allow, which may leave a hole (h⁺) or an electron (e⁻) to the crystal. At a given Fermi level each has its own stable charge, and electrons come and go at that level. A neutral defect is the lowest of its neutral state and its charged ones with their carriers given to the crystal, at the band's edge or self-trapped. Each charge has the lowest sites, shape and spin that were found for it, so a level may join states on unlike sites. Levels are thermodynamic. Stable charges, structures and unlabelled values are HSE06's. A level at or just beyond an edge is of a localised state, and may lie inside the real gap, above all where HSE06's is too narrow. Another functional's values are for the same charges, from its own valence band, and may lie outside its own gap. They're left out where no such state was obtained in it, or its lowest isn't counted. A state isn't counted if a carrier has over 30% of its weight spread on the far half of the atoms, so shallow, hydrogen-like levels are missing, and such a donor or acceptor shows as charged across the gap. Nor is one in which the host breaks down at an extreme charge, by joining its anions with more holes than the parts bring or by further atoms leaving their sites, though most that have a milder charge's shape do count, as do most pairs with v_O at +2. Such states weren't searched in full. A state's energy is its cell's less the perfect cell's, with its electrons exchanged at the valence band's top and no reservoir for its atoms. Its nearest atoms are in Å from its middle. An atom's moment is the spin in its share of the cell, which can be a neighbour's dangling bond's. A small v is a vacancy.", "notes_with_values_in_HSE06_unless_they_name_another_method": [], "band_gap_eV": {"HSE06": 3.2, "r2SCAN": 2.35}, "binding_energies": {"at_fixed_charge": [{"reaction": "B_Ga(0) + F_N(+2) → B_Ga–F_N(+2)", "binding_eV": {"HSE06": 1.2, "r2SCAN": 1.18, "r2SCAN_in_the_large_cell": 1.16}}, {"reaction": "B_Ga(0) + F_N(0) → B_Ga–F_N(0)", "binding_eV": {"HSE06": 1.17, "r2SCAN": 1.08, "r2SCAN_in_the_large_cell": 1.09}}], "by_fermi_level_in_HSE06": [{"fermi_level": "the valence band's top", "reaction": "B_Ga(+1) + F_N(+2) + e⁻ → B_Ga–F_N(+2)", "binding_eV": {"HSE06": 1.15}}, {"fermi_level": "mid-gap", "reaction": "B_Ga(0) + F_N(+2) → B_Ga–F_N(+2)", "binding_eV": {"HSE06": 1.2}}, {"fermi_level": "the conduction band's bottom", "reaction": "B_Ga(0) + F_N(0) → B_Ga–F_N(0)", "binding_eV": {"HSE06": 1.17}}], "between_neutral_defects_in_HSE06": {"binding_eV": {"HSE06": 1.17}, "with_their_carriers_in_the_crystal": []}, "further_apart_in_r2SCAN": {"charge": 2, "about": "Some pairings beyond nearest neighbours, on the nearest pair's kinds of site, each relaxed once at its spin, with no search. A negative energy means that it's bound more strongly.", "pairings": [{"sites_apart_Å": 3.23, "energy_above_the_nearest_pair_eV": {"r2SCAN": 1.19}}, {"sites_apart_Å": 3.73, "energy_above_the_nearest_pair_eV": {"r2SCAN": 1.12}}, {"sites_apart_Å": 3.74, "energy_above_the_nearest_pair_eV": {"r2SCAN": 1.1}}, {"sites_apart_Å": 4.54, "energy_above_the_nearest_pair_eV": {"r2SCAN": 1.07}}, {"sites_apart_Å": 4.54, "energy_above_the_nearest_pair_eV": {"r2SCAN": 1.1}}]}}, "stable_charges_in_HSE06": [2, 0], "charge_transition_levels": [{"transition": "(+2/0)", "above_valence_band_eV": {"HSE06": 2.7, "r2SCAN": 2.14, "r2SCAN_in_the_large_cell": 2.13}, "below_conduction_band_in_HSE06_eV": 0.5}], "levels_of_metastable_charges_between": [{"transition": "(+1/0)", "above_valence_band_eV": {"HSE06": 2.08, "r2SCAN": 1.6}, "below_conduction_band_in_HSE06_eV": 1.11}], "parts_alone": {"B_Ga": {"stable_charges_in_HSE06": [1, 0], "charge_transition_levels": [{"transition": "(+1/0)", "above_valence_band_eV": {"HSE06": 0.04, "r2SCAN": -0.42, "r2SCAN_in_the_large_cell": -0.44}, "below_conduction_band_in_HSE06_eV": 3.15}]}, "F_N": {"stable_charges_in_HSE06": [2, 0], "charge_transition_levels": [{"transition": "(+2/0)", "above_valence_band_eV": {"HSE06": 2.68, "r2SCAN": 2.09, "r2SCAN_in_the_large_cell": 2.09}, "below_conduction_band_in_HSE06_eV": 0.51}], "levels_of_metastable_charges_between": [{"transition": "(+2/+1)", "above_valence_band_eV": {"HSE06": 2.89, "r2SCAN": 2.27, "r2SCAN_in_the_large_cell": 2.28}, "below_conduction_band_in_HSE06_eV": 0.31}, {"transition": "(+1/0)", "above_valence_band_eV": {"HSE06": 2.48, "r2SCAN": 1.91, "r2SCAN_in_the_large_cell": 1.91}, "below_conduction_band_in_HSE06_eV": 0.72}]}}, "states": [{"method": "HSE06", "charge": 2, "stable_for_fermi_levels_eV": [0.0, 2.7], "net_spin_μB": 0, "structure": "One F lies on a 4-fold site of N, with 3 Ga at 2.08 to 2.14 Å. One B lies 0.54 Å from a 4-fold site of Ga, with 3 N at 1.52 to 1.53 Å. Those two atoms are 2.76 Å apart.", "energy_eV": {"HSE06": 3200.651}, "of_which_Kumagai_Oba_correction_eV": 0.464, "nearest_atoms": ["F 1.13 -0.65 -0.45", "B -1.13 0.65 0.45", "N -2.08 -0.33 -0.23", "N -0.76 1.96 -0.23", "N -0.78 0.45 1.93", "Ga 2.70 0.48 0.31", "Ga 0.94 -2.58 0.32", "Ga 0.94 -0.54 -2.58"], "next_state_found": {"method": "HSE06", "higher_by_eV": {"HSE06": 0.07}, "net_spin_μB": 0, "structure": "One B lies 0.53 Å from a 4-fold site of Ga, with 3 N at 1.53 Å. One F lies on a 4-fold site of N, with 3 Ga at 2.09 to 2.10 Å. Those two atoms are 2.72 Å apart."}}, {"method": "HSE06", "charge": 1, "stable_for_fermi_levels_eV": null, "net_spin_μB": 1, "structure": "One F lies 0.60 Å from a 4-fold site of N, with 2 Ga at 1.94 to 1.97 Å and 1 B at 2.48 Å. One B lies 0.53 Å from a 4-fold site of Ga, with 3 N at 1.53 Å. Those two atoms are 2.48 Å apart. Its largest moments, in μB, are 0.37 on Ga and 0.13 on F.", "energy_eV": {"HSE06": 3203.966}, "of_which_Kumagai_Oba_correction_eV": 0.077}, {"method": "HSE06", "charge": 0, "stable_for_fermi_levels_eV": [2.7, 3.2], "net_spin_μB": 0, "structure": "One F lies 0.93 Å from a 4-fold site of N, with 1 B at 1.42 Å, 3 N at 2.36 Å and 3 Ga at 2.41 to 2.42 Å. One B lies 0.40 Å from a 4-fold site of Ga, with 1 F at 1.42 Å and 3 N at 1.61 to 1.62 Å. Those two atoms are 1.42 Å apart.", "energy_eV": {"HSE06": 3206.049}, "of_which_Kumagai_Oba_correction_eV": 0, "nearest_atoms": ["F 0.00 0.00 0.71", "B 0.00 0.00 -0.71", "N 1.37 0.79 -1.04", "N -1.36 0.79 -1.05", "N 0.00 -1.58 -1.05", "Ga -1.49 0.87 2.40", "Ga 0.01 -1.72 2.40", "Ga 1.50 0.87 2.40"], "next_state_found": {"method": "HSE06", "higher_by_eV": {"HSE06": 0.06}, "net_spin_μB": 0, "structure": "One F lies 0.94 Å from a 4-fold site of N, with 1 B at 1.42 Å, 4 N at 2.36 to 2.97 Å and 4 Ga at 2.42 to 2.90 Å. One B lies 0.42 Å from a 4-fold site of Ga, with 1 F at 1.42 Å and 3 N at 1.61 to 1.63 Å. Those two atoms are 1.42 Å apart."}}], "search": {"charges_tried": [-2, -1, 0, 1, 2, 3, 4], "r2SCAN_relaxations_in_the_small_cell": 368, "r2SCAN_relaxations_in_the_main_cell": 34, "HSE06_relaxations": 8}, "host_crystal": {"lattice": "relaxed in r²SCAN", "primitive_cell_Å": ["3.1830 0.0000 0.0000", "-1.5915 2.7566 0.0000", "0.0000 0.0000 5.1833"], "atoms_Å": ["Ga 0.0000 1.8377 0.0001", "Ga 1.5915 0.9189 2.5917", "N 0.0000 1.8377 1.9530", "N 1.5915 0.9189 4.5447"], "static_permittivity_in_r2SCAN_xx_yy_zz": [9.6, 9.6, 10.6], "supercells": {"small": {"atoms": 72, "nearest_image_Å": 9.9}, "main": {"atoms": 156, "nearest_image_Å": 12.6, "matrix": [[3, -1, 1], [-2, -3, 2], [1, -2, -2]], "k_point": [0.23, 0.27, 0.25]}, "large": {"atoms": 312, "nearest_image_Å": 16.4}}}, "run_times": ["search of many r²SCAN relaxations, four at a time, in the small cell, 10 runs (72 atoms): 642 to 1,111 s each on 16 vCPUs (AMD EPYC).", "r²SCAN relaxation, in the main cell, 40 runs: 49 to 314 s each on 8 vCPUs (AMD EPYC).", "HSE06 band edges, in the primitive cell (4 atoms): 11 s on 32 vCPUs (AMD EPYC).", "r²SCAN band edges, in the primitive cell, 2 runs (4 atoms): 6 to 9 s each on 32 vCPUs (AMD EPYC).", "HSE06 relaxation, in the main cell, 9 runs: 6 to 12 s each on one H100.", "r²SCAN relaxation, in the large cell: 58 s on 32 vCPUs (AMD EPYC).", "r²SCAN relaxation, in the large cell, 2 runs: 6 s each on one H100."]}